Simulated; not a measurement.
{"formula": "K2FeGe3Se8", "space_group": "P2_1", "property": "relaxed structure and ground state", "method": {"name": "r²SCAN+rVV10", "program": "dft", "in_general": "The crystal is relaxed with density functional theory in a plane-wave PAW code, using r²SCAN+rVV10, with spin. That is r²SCAN, a meta-GGA functional, with the nonlocal rVV10 term for dispersion forces. DFT starts from a learned potential's guess (PET-MAD or PET-OMat) where that lies near the starting structure, and from the starting structure too where the guess goes far. A few collinear magnetic orders are tried wherever a moment survives, and the relaxation keeps the starting symmetry unless such an order lowers it. All this is at 0 K, for perfectly ordered crystals, without zero-point energy, spin–orbit coupling or a Hubbard U."}, "values": {"volume_Å3_per_atom": 28.25, "density_g_per_cm3": 4.13, "formation_energy_eV_per_atom": -0.64, "cohesive_energy_eV_per_atom": 3.54, "band_gap_eV": 0.75, "least_direct_gap_eV": 0.81, "magnetic_order": "antiferromagnetic", "net_spin_moment_μB_per_formula_unit": 0.0, "largest_atomic_spin_moment_μB": 3.31}, "structure": {"cell": {"a": 7.405, "b": 12.256, "c": 17.564, "beta": 97.01}, "sites": [["K", "2a", 0.2188, 0, 0.0776], ["K", "2a", 0.2375, 0.6301, 0.5766], ["K", "2a", 0.2476, 0.6753, 0.2064], ["K", "2a", 0.2533, 0.9632, 0.696], ["Fe", "2a", 0.0099, 0.317, 0.0906], ["Fe", "2a", 0.4476, 0.8251, 0.3915], ["Ge", "2a", 0.0442, 0.2989, 0.5969], ["Ge", "2a", 0.2518, 0.2719, 0.9266], ["Ge", "2a", 0.2684, 0.2474, 0.2648], ["Ge", "2a", 0.2695, 0.3632, 0.4276], ["Ge", "2a", 0.3132, 0.3879, 0.7695], ["Ge", "2a", 0.483, 0.8382, 0.8922], ["Se", "2a", 0.0134, 0.8946, 0.5255], ["Se", "2a", 0.0269, 0.173, 0.1869], ["Se", "2a", 0.0335, 0.7329, 0.0374], ["Se", "2a", 0.0561, 0.449, 0.6862], ["Se", "2a", 0.2092, 0.6891, 0.3934], ["Se", "2a", 0.2242, 0.9481, 0.8907], ["Se", "2a", 0.2255, 0.4349, 0.2992], ["Se", "2a", 0.2557, 0.4463, 0.097], ["Se", "2a", 0.2744, 0.199, 0.8009], ["Se", "2a", 0.2939, 0.4595, 0.8953], ["Se", "2a", 0.2982, 0.1757, 0.3929], ["Se", "2a", 0.3086, 0.1948, 0.6002], ["Se", "2a", 0.4036, 0.9256, 0.2689], ["Se", "2a", 0.4386, 0.7269, 0.776], ["Se", "2a", 0.4823, 0.9456, 0.5034], ["Se", "2a", 0.5006, 0.2001, 0.0091]], "relaxed_in": "r²SCAN+rVV10", "starting_structure": "a calculated one from the Materials Project", "before_relaxation": {"space_group": "P2_1", "cell": {"a": 7.582, "b": 12.625, "c": 17.846, "beta": 95.96}, "sites": [["K", "2a", 0.2229, 0, 0.0796], ["K", "2a", 0.2371, 0.6272, 0.5769], ["K", "2a", 0.2416, 0.6771, 0.2055], ["K", "2a", 0.258, 0.961, 0.6949], ["Fe", "2a", 0.0072, 0.3177, 0.0915], ["Fe", "2a", 0.4475, 0.8212, 0.3933], ["Ge", "2a", 0.0466, 0.2978, 0.5969], ["Ge", "2a", 0.2521, 0.2724, 0.9267], ["Ge", "2a", 0.2663, 0.2475, 0.2649], ["Ge", "2a", 0.2718, 0.3609, 0.4273], ["Ge", "2a", 0.3112, 0.3852, 0.7688], ["Ge", "2a", 0.4876, 0.8374, 0.8935], ["Se", "2a", 0.0084, 0.8927, 0.5247], ["Se", "2a", 0.0278, 0.1772, 0.1863], ["Se", "2a", 0.0289, 0.7333, 0.034], ["Se", "2a", 0.0569, 0.4449, 0.6875], ["Se", "2a", 0.2132, 0.6924, 0.3937], ["Se", "2a", 0.2235, 0.943, 0.8922], ["Se", "2a", 0.2246, 0.4322, 0.2998], ["Se", "2a", 0.2452, 0.4403, 0.0973], ["Se", "2a", 0.2774, 0.1991, 0.8014], ["Se", "2a", 0.2897, 0.4571, 0.894], ["Se", "2a", 0.2993, 0.1762, 0.3925], ["Se", "2a", 0.3161, 0.1976, 0.6], ["Se", "2a", 0.4106, 0.922, 0.2736], ["Se", "2a", 0.4441, 0.7281, 0.7779], ["Se", "2a", 0.4829, 0.9402, 0.5033], ["Se", "2a", 0.4987, 0.2022, 0.0069]]}}, "notes_on_the_results": {"notes": ["Relaxed K₂FeGe₃Se₈: space group P2_1, 56 atoms in the primitive cell, 28.25 Å³ per atom, 4.13 g/cm³", "Neighbours: K1 has 8 Se at 3.30 to 3.92 Å and 1 Fe at 3.93 Å [2 more Se at 4.38 to 4.42 Å]. K2 has 8 Se at 3.28 to 4.11 Å and 1 Ge at 4.04 Å [1 more Se at 4.35 Å]. K3 has 7 Se at 3.27 to 3.86 Å and 1 Fe at 3.87 Å [2 more Se at 4.43 Å]. K4 has 8 Se at 3.35 to 3.97 Å and 1 Ge at 3.96 Å [1 more Se at 4.53 Å]. Fe1 and Fe2 have 4 Se at 2.40 to 2.47 Å [FeSe₄ tetrahedron, angles 95 to 118°]. Ge1, Ge2, Ge3, Ge4, Ge5 and Ge6 have 4 Se at 2.30 to 2.44 Å [GeSe₄ tetrahedron, angles 97 to 118°]. Se1, Se7 and Se9 have 2 Ge at 2.37 to 2.44 Å (83 to 99° apart) and 3 K at 3.38 to 3.87 Å. Se2, Se8 and Se12 have 1 Ge at 2.30 to 2.33 Å, 1 Fe at 2.40 to 2.44 Å (Ge–Se–Fe 96 to 105°) and 1 K at 3.30 to 3.41 Å. Se3 has 1 Ge at 2.33 Å, 1 Fe at 2.46 Å (Ge–Se–Fe 98°) and 3 K (1 at 3.27, 1 at 3.59 and 1 at 3.85 Å). Se4 and Se16 have 2 Ge at 2.37 to 2.42 Å (97 to 98° apart) and 1 K at 3.33 to 3.53 Å. Se5, Se6 and Se13 have 1 Ge at 2.33 to 2.34 Å, 1 Fe at 2.42 to 2.47 Å (Ge–Se–Fe 97 to 102°) and 2 K at 3.28 to 3.59 Å. Se10 and Se14 have 2 Ge at 2.38 to 2.44 Å (83 to 99° apart) and 2 K at 3.43 to 3.92 Å. Se11 has 2 Ge at 2.39 and 2.40 Å (83° apart) and 2 K at 3.46 and 4.11 Å. Se15 has 1 Ge at 2.31 Å, 1 Fe at 2.45 Å (Ge–Se–Fe 99°) and 2 K at 3.48 and 3.97 Å. The shortest Ge–Ge distance is 3.18 Å and Fe–Ge 3.51 Å.", "DFT ends in this structure both from the starting structure and from a learned potential's guess.", "Formation energy: −0.640 eV per atom, from bcc K (space group Im-3m), ferromagnetic bcc Fe (space group Im-3m), Ge (space group Fd-3m) and trigonal Se (space group P3_121).", "Magnetism: antiferromagnetic, with no net moment. Spins are opposed in all of the Fe1–Fe1 pairs at 6.90 Å and in all of the Fe2–Fe2 pairs at 7.21 Å. The moments within atomic spheres, whose radii are about 0.4 of each atom's shortest bond and so grow with it, are Fe1 ±3.31, Fe2 ±3.31, Se2 ±0.04, Se3 ±0.04, Se5 ±0.04, Se6 ±0.04, Se8 ±0.04, Se12 ±0.05, Se13 ±0.04, Se15 ±0.04 μB. With these spins parallel, the net moment is 4.00 μB per formula unit, which counts the spin outside the spheres too.", "This is the lowest state found from 23 collinear starts. On the structure relaxed from parallel spins, rougher runs with fewer k-points give the states these energies in meV per Fe, by the share of pairs that are opposed: this order (all of Fe1–Fe1 at 6.90 Å, all of Fe2–Fe2 at 7.21 Å, all of Fe1–Fe1 at 7.40 Å and all of Fe1–Fe2 at 8.40 Å), −4.9; all of Fe1–Fe1 at 6.90 Å, none of Fe2–Fe2 at 7.21 Å, all of Fe1–Fe1 at 7.40 Å and all of Fe1–Fe2 at 8.40 Å, −4.9; half of Fe1–Fe1 at 6.90 Å, half of Fe2–Fe2 at 7.21 Å, all of Fe1–Fe1 at 7.40 Å and all of Fe1–Fe2 at 8.40 Å, −4.2; parallel, 0. With the full k-points, and relaxed only where that promised a gain, this state lies 4.9 meV per Fe below parallel spins. Relaxing this order promised next to no gain, so its structure is the one to which the parallel start relaxed. The list leaves out further states, from −4.2 up.", "Band gap (r²SCAN+rVV10): 0.75 eV, indirect. The least direct gap is 0.81 eV. That is in the zone of the magnetic cell, which is twice as large as the crystal's primitive cell and folds its bands."]}, "run_times": {"this_calculation": ["The learned potential PET-OMat, first guess at the structure, which DFT may not use (56 atoms): 21 s on 4 vCPUs (AMD EPYC).", "r²SCAN+rVV10 single point, 35 runs: from 38 s (56 atoms, 8 k-points, light settings) to 9.7 min (56 atoms, 32 k-points, spin-polarised) on 16 vCPUs, summing to 72 min.", "r²SCAN+rVV10 relaxation, 2 runs (56 atoms, spin-polarised): 1.7 min (6 k-points, 6 steps) and 3.7 min (16 k-points, 7 steps) on 16 vCPUs (AMD EPYC).", "r²SCAN+rVV10 single point with band energies, 2 runs (112 atoms, 18 k-points, spin-polarised): 24 min (bands at 36 k-points) and 25 min (bands at 42 k-points) on 16 vCPUs (AMD EPYC).", "Together these used 34 vCPU-hours."]}}